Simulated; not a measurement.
{"formula": "C12H12N2O4", "space_group": "P-1", "property": "Bader charges", "method": {"name": "r²SCAN+rVV10, with Bader's analysis of the density", "program": "our DFT code", "known_error": "In our tests on over 100 crystals, our DFT code's and VASP's mean charges of an element differed by 0.01 e in the median, and by about 0.3 e at most, in perchlorates, where our DFT code's match a calculation with all the electrons."}, "notes": ["Sites are numbered by element in the order of the structure's list, and are given only where an element's atoms differ by 0.05 e or more.", "A Bader charge is not an oxidation state: in a salt it's usually smaller, and in an alloy it also counts how the atoms share the space.", "Our own script averages the atoms' charges, and gives any maximum of the density on a bond between two like atoms of a non-metal or metalloid to those atoms.", "The remaining notes are on the crystal's structure and ground state.", "In a crystal of molecules, the gap in r²SCAN+rVV10 was typically 35 to 45% narrower than by G₀W₀ in our tests."], "structure": {"cell": {"a": 6.908, "b": 8.915, "c": 9.662, "alpha": 74.6, "beta": 71.58, "gamma": 77.05}, "sites": [["C", "2i", 0.0491, 0.4341, 0.1867], ["C", "2i", 0.0704, 0.3123, 0.7063], ["C", "2i", 0.0696, 0.466, 0.7049], ["C", "2i", 0.2306, 0.0068, 0.1487], ["C", "2i", 0.247, 0.9742, 0.0128], ["C", "2i", 0.2794, 0.4094, 0.4922], ["C", "2i", 0.2867, 0.9322, 0.4022], ["C", "2i", 0.3147, 0.8948, 0.254], ["C", "2i", 0.3474, 0.8281, 0.9804], ["C", "2i", 0.3564, 0.7874, 0.8385], ["C", "2i", 0.4206, 0.7507, 0.2195], ["C", "2i", 0.4366, 0.7169, 0.0838], ["H", "2i", 0.0132, 0.775, 0.2112], ["H", "2i", 0.0545, 0.6137, 0.8498], ["H", "2i", 0.149, 0.3357, 0.2371], ["H", "2i", 0.1464, 0.5029, 0.0897], ["H", "2i", 0.1503, 0.1183, 0.1762], ["H", "2i", 0.1819, 0.0609, 0.931], ["H", "2i", 0.2261, 0.1782, 0.533], ["H", "2i", 0.2409, 0.637, 0.5363], ["H", "2i", 0.2908, 0.8674, 0.6498], ["H", "2i", 0.3876, 0.4164, 0.3826], ["H", "2i", 0.4918, 0.6652, 0.2992], ["H", "2i", 0.4853, 0.3964, 0.9412], ["O", "2i", 0.2485, 0.0733, 0.4109], ["O", "2i", 0.2803, 0.9043, 0.7453], ["O", "2i", 0.3031, 0.8159, 0.5107], ["O", "2i", 0.4236, 0.6544, 0.8145], ["N", "2i", 0.201, 0.2806, 0.5737], ["N", "2i", 0.2027, 0.5233, 0.5696]], "relaxed_in": "r²SCAN+rVV10", "starting_structure": "a measured one from the Crystallography Open Database"}, "values": {"mean_charges_e": {"C": 0.43, "H": 0.22, "O": -1.26, "N": -1.37}, "charges_of_unlike_sites_e": {"C1": 0.0, "C2": 0.41, "C3": 0.41, "C4": -0.02, "C5": -0.03, "C6": 1.08, "C7": 1.74, "C8": -0.03, "C9": -0.04, "C10": 1.68, "C11": -0.04, "C12": -0.03, "H1": 0.13, "H2": 0.05, "H3": 0.08, "H4": 0.05, "H5": 0.08, "H6": 0.08, "H7": 0.58, "H8": 0.56, "H9": 0.66, "H10": 0.22, "H11": 0.05, "H12": 0.12}, "mean_basin_volumes_Å3": {"C": 9.3, "H": 4.8, "O": 17.1, "N": 13.9}}, "ground_state": {"method": "r²SCAN+rVV10", "program": "our DFT code", "energy_above_hull_meV_per_atom": 160, "magnetic_order": "none"}, "notes_on_the_results": {"notes": ["The remaining notes are on the crystal's structure and ground state.", "Its volume ends 7% smaller than in the measured structure from which it began. The calculation leaves out thermal and zero-point expansion."]}, "run_times": {"this_property": ["Our DFT code, r²SCAN+rVV10 single point with Bader charges (60 atoms, 90 k-points): 28 s on 16 vCPUs (AMD EPYC)."]}}